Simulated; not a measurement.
{"formula": "Y2O3", "space_group": "Ia-3", "property": "relaxed structure and ground state", "method": {"name": "r²SCAN+D3", "program": "dft", "in_general": "The crystal is relaxed with density functional theory in a plane-wave PAW code, using r²SCAN+D3, with spin. That is r²SCAN, a meta-GGA functional, with the D3(BJ) correction for dispersion forces. DFT starts from a learned potential's guess (PET-MAD or PET-OMat) where that lies near the starting structure, and from the starting structure too where the guess goes far. A few collinear magnetic orders are tried wherever a moment survives, and the relaxation keeps the starting symmetry unless such an order lowers it. All this is at 0 K, for perfectly ordered crystals, without zero-point energy, spin–orbit coupling or a Hubbard U. D3 adds an attraction between pairs of atoms, whose strength goes by their elements and their numbers of neighbours. It is used with Becke–Johnson damping and without its three-body term. D4 has one, but its pair terms differ too, since they depend on charges and have other fitted numbers. In the binding between layers, chains or molecules, that difference outweighed the triples in about half of 38 crystals that we compared. For some elements the pairs' strength can change abruptly with the number of neighbours, which put steps of up to 75 meV per atom in the energies of their measured crystals as we scaled the cells. Such steps turned up with Cr, Mn, Fe, Co, Ni, Ge, Mo, Tc, Ru, Pd, In, Sn, W, Re, Tl and Pb, though seldom with some of them."}, "values": {"volume_Å3_per_atom": 14.82, "density_g_per_cm3": 5.06, "formation_energy_eV_per_atom": -3.914, "band_gap_eV": 4.7, "least_direct_gap_eV": 4.73, "magnetic_order": "none"}, "structure": {"cell": {"a": 10.583}, "sites": [["Y", "8a", 0, 0, 0], ["Y", "24d", 0.2825, 0, 0.25], ["O", "48e", 0.0983, 0.1409, 0.6298]], "relaxed_in": "r²SCAN+D3", "starting_structure": "a measured one from the Crystallography Open Database", "before_relaxation": {"space_group": "Ia-3", "cell": {"a": 10.604}, "sites": [["Y", "8a", 0, 0, 0], ["Y", "24d", 0.2824, 0, 0.25], ["O", "48e", 0.0985, 0.1405, 0.6306]]}}, "measured": ["Measured at 295 K: a = 10.604 Å (Ferreira et al., Journal of Synchrotron Radiation, 2005; COD 1513300). The relaxed volume is 0.6% smaller. In the measured cell, the relaxed fractional coordinates put every atom within 0.01 Å of its measured place."], "notes_on_the_results": {"notes": ["Relaxed Y₂O₃: space group Ia-3, 40 atoms in the primitive cell, 14.82 Å³ per atom, 5.06 g/cm³", "Neighbours: Y1 has 6 O at 2.28 Å [YO₆ octahedron, angles 80 to 100°]. Y2 has 6 O (2 at 2.24, 2 at 2.26 and 2 at 2.33 Å). O has 4 Y at 2.24 to 2.33 Å. The shortest Y–Y distance is 3.51 Å.", "Formation energy: −3.914 eV per atom, from hcp Y (space group P6_3/mmc, ferromagnetic in r²SCAN+D3, unlike the real metal; the moments lower it by about 40 meV per atom) and O₂ molecules.", "Magnetism: no moments survive from a start with parallel spins.", "Band gap (r²SCAN+D3): 4.70 eV, indirect, from a point near k = (0.53, 0, 0) to Γ. The least direct gap is 4.73 eV, at Γ. Here k is in the reciprocal axes of the conventional cell."]}, "run_times": {"this_calculation": ["The learned potential PET-MAD, first guess at the structure, which DFT may not use (40 atoms): 13 s on 4 vCPUs (AMD EPYC).", "r²SCAN+D3 single point, 2 runs (40 atoms): 9 s (4×4×4 k-mesh) and 11 s (3×3×3 k-mesh, spin-polarised) on 16 vCPUs.", "r²SCAN+D3 relaxation (40 atoms, 3×3×3 k-mesh, 4 steps): 23 s on 16 vCPUs (AMD EPYC).", "r²SCAN+D3 single point with band energies, 2 runs (40 atoms, 3×3×3 k-mesh): 7 s (bands at 12 k-points) and 11 s (bands at 26 k-points) on 16 vCPUs (AMD EPYC).", "s-dftd3, D3 dispersion energies at several volumes (40 atoms): 1 s on 4 vCPUs (AMD EPYC).", "Together these used 17 vCPU-minutes."]}}